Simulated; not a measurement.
{"material": "W(110) on Al-ended V₂AlC(0001) (211 MAX structure)", "family": "metal films on conducting carbides and nitrides", "design": {"metal": "W(110)", "substrate": "V2AlC(0001):Al"}, "interface": "W(110) on Al-ended V₂AlC(0001) (211 MAX structure)", "metal_structure": "bcc", "model": "A clean film on a clean face, at 0 K. It is strained to a common cell with at least six of its atoms to a layer, and never to a smaller one or a multiple of that, even where the two lattices match, so it usually meets the face at many different sites. The work of adhesion is the work to part them, or twice the metal's surface energy if that is less. The contact angle follows from it by the Young–Dupré equation.", "method": "r²SCAN+rVV10 with PAW at 450 eV, in the DFT code. The learned potential PET-MAD searched for the face's reconstruction and the film's placing, and DFT relaxed the lowest that it found, with the ceramic's lower half held and the film's outer layers rigid. There is no dipole correction. Each material's crystal and surface energy, and an insulator's band edges, were calculated once beforehand, and aren't among this design's timed runs.", "check_against_measurements": {"summary": "The work of adhesion was compared with published wetting, mostly read at second hand (Samsonov 1980, Xiao 1996, Nicholas 1998, Frage 2002, and others). Nearly all is of liquid drops, whose works were divided by 0.78, the median ratio of the liquids' measured tensions to the calculated surface energies. Only six pairs on these crystals were scored, too few for a verdict. Changes between Ag, Cu, Co and Ni on TiN were 0.89 J/m² off, against 1.68 for predicting none. The one change of substrate was 2.7 J/m² off, against a single doubtful angle for Co on ZrN, so the least change is supported only for a change of metal. On TiN and TiC, Ag, Cu, Co and Sn came out 0.5 to 1.2 J/m² too high. Pairs that reacted in the laboratory or were disputed were left out, though some are allowed here, such as Co on TiC. The angle was not scored, and the height is unchecked. Those six are all on the rock salt structure. Two that were found later, Cu on Mo₂C and Ag on Ti₂SnC, were missed by 0.1 and 0.2 J/m². The second was calculated to wet fully, so its value is just twice silver's surface energy. The other structures are unchecked, as are films of Sb, Bi and compounds.", "properties": {"work of adhesion": {"bar": "missed, with an error in a change of 1.30 J/m² where at most 0.45 was allowed, on 4 independent changes where 8 were needed", "least_change_taken_as_resolved": "1.5 J/m²"}}}, "warnings": ["This face's ending names its highest atoms, or an ionic crystal's highest cation, which needn't make up its whole outer plane."], "work_of_adhesion_J_per_m2": 4.33, "work_to_part_J_per_m2": 4.33, "work_to_part_before_sides_relax_J_per_m2": 4.64, "work_to_part_by_PET_MAD_J_per_m2": 3.85, "given_back_as_sides_relax_J_per_m2": {"film": 0.1, "ceramic": 0.2}, "contact_angle_degrees": 84, "metal_surface_energy_J_per_m2": 3.91, "ceramic_surface_energy_mean_of_both_faces_J_per_m2": 2.72, "first_layer_above_highest_ceramic_atom_angstrom": 2.21, "first_layer_to_nearest_ceramic_atom": {"W–Al": {"least_angstrom": 2.57, "mean_angstrom": 2.65, "film_atoms": 10, "film_atoms_near_the_least": 10, "near_means_within_angstrom": 0.35}, "W–V": {"least_angstrom": 4.46, "mean_angstrom": 4.58, "film_atoms": 10, "film_atoms_near_the_least": 10, "near_means_within_angstrom": 0.35}, "W–C": {"least_angstrom": 5.57, "mean_angstrom": 5.7, "film_atoms": 10, "film_atoms_near_the_least": 10, "near_means_within_angstrom": 0.35}}, "in_the_top_angstrom_of_a_cell_of_the_bare_face": "1 Al", "area_angstrom2": 71.8, "film_principal_strains": [0.056, -0.0374], "angle_as_laid_between_film_shortest_in_plane_bond_and_face_shortest_repeat_degrees": 15.3, "k_mesh": [4, 3, 1], "crystals": ["V₂AlC is indexed in P63/mmc, with a = 2.880 Å, c = 13.098 Å, as DFT relaxed it. It started from the Materials Project's entry mp-1025497, which PET-MAD relaxed first."], "structure_relaxed_by_PET_MAD": {"cell_angstrom": [[5.76, 4.988, 0.0], [-8.64, 4.988, 0.0], [0.0, 0.0, 30.973]], "elements": ["Al", "Al", "Al", "Al", "Al", "Al", "Al", "Al", "Al", "Al", "V", "V", "V", "V", "V", "V", "V", "V", "V", "V", "C", "C", "C", "C", "C", "C", "C", "C", "C", "C", "V", "V", "V", "V", "V", "V", "V", "V", "V", "V", "Al", "Al", "Al", "Al", "Al", "Al", "Al", "Al", "Al", "Al", "V", "V", "V", "V", "V", "V", "V", "V", "V", "V", "C", "C", "C", "C", "C", "C", "C", "C", "C", "C", "V", "V", "V", "V", "V", "V", "V", "V", "V", "V", "W", "W", "W", "W", "W", "W", "W", "W", "W", "W", "W", "W", "W", "W", "W", "W", "W", "W", "W", "W", "W", "W", "W", "W", "W", "W", "W", "W", "W", "W", "W", "W", "W", "W", "W", "W", "W", "W", "W", "W"], "positions_angstrom": [[-5.808, 3.247, 16.518], [-4.398, 5.846, 16.565], [1.517, 5.88, 16.5], [-2.869, 3.587, 16.567], [-1.329, 5.816, 16.46], [-1.541, 1.147, 16.444], [0.307, 3.25, 16.421], [-3.025, 8.219, 16.465], [-7.416, 5.524, 16.499], [2.969, 3.338, 16.49], [-4.334, 4.165, 14.308], [-2.885, 6.63, 14.288], [2.872, 6.688, 14.28], [-1.415, 4.148, 14.299], [0.012, 6.644, 14.292], [0.005, 1.654, 14.278], [1.479, 4.172, 14.279], [-1.462, 9.107, 14.288], [-5.783, 6.636, 14.298], [4.317, 4.173, 14.275], [-5.773, 4.979, 13.166], [-4.331, 7.476, 13.169], [-4.327, 2.506, 13.151], [-2.878, 4.976, 13.169], [-1.445, 7.463, 13.154], [-1.435, 2.496, 13.148], [0.01, 4.986, 13.157], [-0.0, -0.007, 13.144], [1.442, 2.497, 13.153], [2.887, 5.006, 13.142], [-5.765, 3.322, 12.034], [-4.325, 5.812, 12.041], [1.44, 5.824, 12.025], [-2.881, 3.333, 12.034], [-1.442, 5.808, 12.036], [-1.439, 0.834, 12.024], [0.006, 3.327, 12.03], [-2.888, 8.299, 12.032], [-7.197, 5.812, 12.031], [2.884, 3.319, 12.031], [-4.32, 4.157, 9.853], [-2.88, 6.651, 9.853], [-2.88, 1.663, 9.853], [-1.44, 4.157, 9.853], [0.0, 6.651, 9.853], [0.0, 1.663, 9.853], [1.44, 4.157, 9.853], [-7.2, 4.157, 9.853], [-5.76, 6.651, 9.853], [4.32, 4.157, 9.853], [-5.762, 3.327, 7.694], [-4.322, 5.821, 7.694], [1.438, 5.821, 7.694], [-2.882, 3.327, 7.694], [-1.442, 5.821, 7.694], [-1.442, 0.833, 7.694], [-0.002, 3.327, 7.694], [-2.882, 8.315, 7.694], [-7.202, 5.821, 7.694], [2.878, 3.327, 7.694], [-5.762, 4.99, 6.545], [-4.322, 7.484, 6.545], [-4.322, 2.496, 6.545], [-2.882, 4.99, 6.545], [-1.442, 7.484, 6.545], [-1.442, 2.496, 6.545], [-0.002, 4.99, 6.545], [-0.002, 0.002, 6.545], [1.438, 2.496, 6.545], [2.878, 4.99, 6.545], [-4.322, 4.159, 5.5], [-2.882, 6.653, 5.5], [-2.882, 1.665, 5.5], [-1.442, 4.159, 5.5], [-0.002, 6.653, 5.5], [-0.002, 1.665, 5.5], [1.438, 4.159, 5.5], [-7.202, 4.159, 5.5], [-5.762, 6.653, 5.5], [4.318, 4.159, 5.5], [3.273, 10.373, 18.794], [5.207, 8.395, 18.826], [7.384, 6.522, 18.824], [0.765, 9.398, 18.776], [2.73, 7.245, 18.784], [4.808, 5.339, 18.815], [-1.809, 8.474, 18.771], [0.073, 6.418, 18.75], [7.823, 9.37, 18.752], [1.332, 12.42, 18.784], [3.6, 11.893, 21.008], [5.586, 9.895, 21.011], [7.621, 7.909, 21.026], [1.012, 10.892, 21.014], [2.997, 8.883, 21.016], [5.03, 6.885, 21.013], [-1.558, 9.9, 21.011], [0.435, 7.891, 21.003], [2.431, 5.883, 21.021], [4.47, 3.901, 21.018], [3.307, 10.388, 23.237], [5.322, 8.393, 23.237], [7.338, 6.398, 23.237], [0.715, 9.391, 23.237], [2.731, 7.395, 23.237], [4.746, 5.4, 23.237], [-1.877, 8.393, 23.237], [0.139, 6.398, 23.237], [7.914, 9.391, 23.237], [1.291, 12.384, 23.237], [3.595, 11.885, 25.472], [5.611, 9.89, 25.472], [7.626, 7.894, 25.472], [1.003, 10.887, 25.472], [3.019, 8.892, 25.472], [5.035, 6.897, 25.472], [-1.589, 9.89, 25.472], [0.427, 7.894, 25.472], [2.443, 5.899, 25.472], [4.459, 3.904, 25.472]]}, "structure_relaxed_by_DFT": {"cell_angstrom": [[5.76, 4.988, 0.0], [-8.64, 4.988, 0.0], [0.0, 0.0, 30.973]], "elements": ["Al", "Al", "Al", "Al", "Al", "Al", "Al", "Al", "Al", "Al", "V", "V", "V", "V", "V", "V", "V", "V", "V", "V", "C", "C", "C", "C", "C", "C", "C", "C", "C", "C", "V", "V", "V", "V", "V", "V", "V", "V", "V", "V", "Al", "Al", "Al", "Al", "Al", "Al", "Al", "Al", "Al", "Al", "V", "V", "V", "V", "V", "V", "V", "V", "V", "V", "C", "C", "C", "C", "C", "C", "C", "C", "C", "C", "V", "V", "V", "V", "V", "V", "V", "V", "V", "V", "W", "W", "W", "W", "W", "W", "W", "W", "W", "W", "W", "W", "W", "W", "W", "W", "W", "W", "W", "W", "W", "W", "W", "W", "W", "W", "W", "W", "W", "W", "W", "W", "W", "W", "W", "W", "W", "W", "W", "W"], "positions_angstrom": [[-5.801, 3.232, 16.452], [-4.479, 5.854, 16.512], [1.55, 5.896, 16.432], [-2.881, 3.63, 16.486], [-1.276, 5.764, 16.388], [-1.508, 1.241, 16.36], [0.415, 3.192, 16.352], [-3.001, 8.143, 16.408], [-7.467, 5.475, 16.413], [3.048, 3.444, 16.437], [-4.356, 4.158, 14.269], [-2.882, 6.606, 14.252], [2.87, 6.694, 14.224], [-1.399, 4.118, 14.259], [0.012, 6.634, 14.248], [0.013, 1.66, 14.198], [1.489, 4.19, 14.236], [-1.456, 9.094, 14.23], [-5.8, 6.654, 14.28], [4.349, 4.196, 14.24], [-5.778, 4.986, 13.148], [-4.326, 7.479, 13.173], [-4.331, 2.507, 13.123], [-2.874, 4.96, 13.155], [-1.447, 7.447, 13.126], [-1.429, 2.492, 13.102], [0.016, 4.98, 13.126], [0.016, -0.007, 13.1], [1.449, 2.509, 13.118], [2.902, 5.013, 13.117], [-5.767, 3.322, 12.005], [-4.327, 5.814, 12.02], [1.443, 5.828, 11.996], [-2.882, 3.333, 12.003], [-1.443, 5.801, 12.008], [-1.432, 0.834, 11.986], [0.013, 3.332, 11.993], [-2.887, 8.294, 12.002], [-7.186, 5.818, 11.997], [2.894, 3.326, 12.006], [-4.32, 4.157, 9.853], [-2.88, 6.651, 9.853], [-2.88, 1.663, 9.853], [-1.44, 4.157, 9.853], [0.0, 6.651, 9.853], [0.0, 1.663, 9.853], [1.44, 4.157, 9.853], [-7.2, 4.157, 9.853], [-5.76, 6.651, 9.853], [4.32, 4.157, 9.853], [-5.762, 3.327, 7.694], [-4.322, 5.821, 7.694], [1.438, 5.821, 7.694], [-2.882, 3.327, 7.694], [-1.442, 5.821, 7.694], [-1.442, 0.833, 7.694], [-0.002, 3.327, 7.694], [-2.882, 8.315, 7.694], [-7.202, 5.821, 7.694], [2.878, 3.327, 7.694], [-5.762, 4.99, 6.545], [-4.322, 7.484, 6.545], [-4.322, 2.496, 6.545], [-2.882, 4.99, 6.545], [-1.442, 7.484, 6.545], [-1.442, 2.496, 6.545], [-0.002, 4.99, 6.545], [-0.002, 0.002, 6.545], [1.438, 2.496, 6.545], [2.878, 4.99, 6.545], [-4.322, 4.159, 5.5], [-2.882, 6.653, 5.5], [-2.882, 1.665, 5.5], [-1.442, 4.159, 5.5], [-0.002, 6.653, 5.5], [-0.002, 1.665, 5.5], [1.438, 4.159, 5.5], [-7.202, 4.159, 5.5], [-5.762, 6.653, 5.5], [4.318, 4.159, 5.5], [3.265, 10.42, 18.72], [5.198, 8.413, 18.735], [7.376, 6.507, 18.729], [0.757, 9.405, 18.727], [2.734, 7.29, 18.725], [4.794, 5.342, 18.739], [-1.804, 8.467, 18.726], [0.085, 6.428, 18.707], [7.81, 9.393, 18.717], [1.322, 12.427, 18.742], [3.594, 11.91, 20.926], [5.573, 9.909, 20.922], [7.609, 7.921, 20.933], [1.003, 10.909, 20.932], [2.987, 8.902, 20.922], [5.02, 6.905, 20.91], [-1.564, 9.914, 20.92], [0.43, 7.902, 20.925], [2.42, 5.899, 20.932], [4.46, 3.923, 20.936], [3.297, 10.403, 23.148], [5.313, 8.408, 23.148], [7.329, 6.413, 23.148], [0.705, 9.406, 23.148], [2.721, 7.41, 23.148], [4.737, 5.415, 23.148], [-1.887, 8.408, 23.148], [0.129, 6.413, 23.148], [7.905, 9.406, 23.148], [1.281, 12.398, 23.148], [3.585, 11.9, 25.384], [5.601, 9.904, 25.384], [7.617, 7.909, 25.384], [0.993, 10.902, 25.384], [3.009, 8.907, 25.384], [5.025, 6.912, 25.384], [-1.599, 9.904, 25.384], [0.417, 7.909, 25.384], [2.433, 5.914, 25.384], [4.449, 3.918, 25.384]]}, "run_times": ["search of a film's placings with PET-MAD (120 atoms): 52 s on 16 vCPUs (AMD EPYC).", "r²SCAN+rVV10 relaxation of a slab, 5 runs (40 to 120 atoms): 34 to 327 s each on 16 vCPUs (AMD EPYC, Intel Xeon)."]}